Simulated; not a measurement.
{"formula": "MnCoGa2", "space_group": "I4/mmm", "property": "magnetic moments under pressure", "method": {"name": "r²SCAN, from cells of slightly less and more volume with the shape and atoms relaxed, at 0 K", "program": "dft", "known_error": "In our tests of r²SCAN on three strongly magnetic metals, the net moment's fall with pressure was within 12% of the measured one in two of them, but three times too small in YFe₂, and in 29 crystals whose d ln m/d ln V was 1 or more, another meta-GGA found no magnetic order in half, and typically differed by a factor of two in the rest."}, "notes": ["The remaining notes are on the crystal's structure and ground state.", "r²SCAN puts the magnetic metals Cr, Fe and Co too low in energy beside many of their compounds, so one that has been made can seem unstable, most of all where that element is among its competing phases.", "r²SCAN can give a metal moments that are too large, or that the real one lacks, and can choose the wrong order."], "structure": {"cell": {"a": 3.804, "c": 7.228}, "sites": [["Mn", "2a", 0, 0, 0], ["Co", "2b", 0, 0, 0.5], ["Ga", "4d", 0, 0.5, 0.25]], "relaxed_in": "r²SCAN", "starting_structure": "a calculated one from the Alexandria database"}, "values": {"log_moment_slope_with_log_volume": 0.87, "hydrostatic_bulk_modulus_GPa": 128}, "ground_state": {"method": "r²SCAN", "program": "dft", "energy_above_hull_meV_per_atom": 50, "magnetic_order": "antiferromagnetic"}, "notes_on_the_results": {"notes": ["With 2% less and more volume (steps of 0.02 in ln V), and the shape and atoms relaxed, in the same magnetic order, the pressure changes by +2.69 and −2.44 GPa, which is a bulk modulus of 128 GPa. Each 1% of volume changes a by 0.28% and c by 0.44%.", "The integral of the spin density's size, which is 1.34 μB per atom, changes by −1.77% when squeezed and by +1.71% when stretched, so d ln m/d ln V is 0.87.", "The remaining notes are on the crystal's structure and ground state.", "The crystal's relaxation began in space group Fmmm with 4 atoms in the primitive cell, and ended within 0.03 Å of the higher symmetry of space group I4/mmm."]}, "run_times": {"this_property": ["r²SCAN relaxation in a fixed cell, 7 runs (8 atoms, 810 k-points, spin-polarised, 1 step): 9 to 20 s each on 16 vCPUs, summing to 95 s."]}}